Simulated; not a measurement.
{"formula": "Mg2TiGa", "space_group": "P4/mmm", "property": "orbital make-up of the electronic states", "method": {"name": "r²SCAN, with Löwdin's projections of the states", "program": "our DFT code", "known_error": "In our tests on 61 crystals, our DFT code and VASP agreed within 0.05 eV on a centre and 1 point on a share nine times in ten, but another choice of orbitals often changes a share by 10 to 60% of itself, and typically moves a centre by 0.1 eV, or by 0.3 for an early metal's d and 0.7 for a metal's p."}, "notes": ["Our DFT code projects the states on free atoms' orbitals, made orthogonal by Löwdin's method, and our own script averages over energy, so counts and shares are approximate.", "A shell's centre is the mean energy of the middle 80% of its filled states, over all its element's atoms, and its marks are the means around their 10% and 90% points. Its count includes its share of the bonds, so a formally empty shell has one too.", "Energies are from the Fermi level, and states are counted down to −17 eV. A shell may have gaps between its marks, so its centre is a mean and needn't be a level. Weight in a distant band can pull a mark far out, and the centre too.", "Densities of states are of both spins, and are converged to about 5%, except beside narrow peaks and in dips. Those at the Fermi level are averaged over about 0.1 eV, so beside a steep edge they take in its tail.", "The rest of the states lies in shells that aren't named, such as most elements' outer s, or in no orbital, as between the atoms. Most metals' empty p shells aren't projected on, so their neighbours' counts and shares take in part of that weight.", "The remaining notes are on the crystal's structure and ground state.", "r²SCAN can give a metal moments that are too large, or that the real one lacks, and can choose the wrong order."], "values": {"filled_shells": {"Ti 3d": {"electrons_per_atom": 3.2, "centre_eV": -1.26, "lower_mark_eV": -3.3, "upper_mark_eV": -0.4}, "Ga 4s": {"electrons_per_atom": 1.5, "centre_eV": -6.5, "lower_mark_eV": -8.2, "upper_mark_eV": -3.2}, "Ga 4p": {"electrons_per_atom": 3.3, "centre_eV": -2.49, "lower_mark_eV": -5.1, "upper_mark_eV": -0.8}}, "states_at_the_fermi_level_per_eV_per_atom": 0.22, "mean_states_per_eV_per_atom_in_ranges_from_the_fermi_level": {"−1.5 to 0 eV": 0.63, "−0.3 to 0 eV": 0.19, "0 to 0.3 eV": 0.26, "0 to 1.5 eV": 0.62}, "shares_at_the_fermi_level_percent": {"Ti 3d": 51, "Ga 4p": 30, "Ga 4s": 1, "the rest": 18}, "states_at_the_fermi_level_per_eV_per_atom_of_its_element": {"Ti 3d": 0.44, "Ga 4s": 0.007, "Ga 4p": 0.26}}, "structure": {"cell": {"a": 4.105, "c": 4.27}, "sites": [["Mg", "2e", 0, 0.5, 0.5], ["Ti", "1a", 0, 0, 0], ["Ga", "1c", 0.5, 0.5, 0]], "relaxed_in": "r²SCAN", "starting_structure": "a calculated one from the Alexandria database"}, "ground_state": {"method": "r²SCAN", "program": "our DFT code", "energy_above_hull_meV_per_atom": 85, "magnetic_order": "antiferromagnetic"}, "notes_on_the_results": {"notes": ["Within 1.5 eV of the Fermi level the density of states, per eV and atom and averaged over about 0.1 eV, is highest (1.25) at +1.45 eV. Within 1.5 eV of the Fermi level it is lowest (0.18) at −0.10 eV."]}, "run_times": {"this_property": ["Our DFT code, r²SCAN single point with density of states (8 atoms, 324 k-points, 2,048-point k-mesh for the density of states, spin-polarised): 15 s on 16 vCPUs (AMD EPYC)."]}}